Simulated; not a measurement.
{"formula": "K2CuCoF6", "space_group": "P4/mmm", "property": "optical response and colour of a metal", "method": {"name": "r²SCAN+U (U = 2.3 eV on Co)", "program": "dft", "known_error": "In our tests on 21 metals, its reflectance near 633 nm missed the measured one by 4 percentage points in the median, but by 19 to 28 in copper, TiN and AuAl₂, and in an earlier test by 38 in VN."}, "notes": ["The spectrum is that of independent particles, without local fields or spin–orbit coupling. The free electrons' damping isn't calculated, but taken as 0.1 eV. The transitions between bands are smeared by 0.1 eV, and their lifetimes, which would smooth peaks and dips, are left out.", "A reflectance is a flat surface's at normal incidence, and the colour is that of its mirror reflection in daylight. They and ε are means over polarisations. The film is free-standing and has that mean ε, and the sunlight is AM1.5G. The sphere is far smaller than the wavelength, and a value for a range is a mean over photon energy. The dip is the lowest clear local minimum from 390 to 750 nm, and its place is only rough.", "These are the figures of the magnetic order that is given, and can change much with that order. The plasma energy and colour can be far off if the moments are false.", "The lowest plasmon is taken as the first energy at which ε₁ rises through zero with an ε₂ under 2, or under 5 if that zero is sharp. The strongest peak of energy loss can lie far higher.", "The remaining notes are on the crystal's structure and ground state.", "r²SCAN+U can choose the wrong magnetic order, or give one to a crystal that really has none."], "caution": "The crystal's structure or ground state is in some doubt; see the notes after the results.", "structure": {"cell": {"a": 4.064, "c": 7.978}, "sites": [["K", "2g", 0, 0, 0.2439], ["Cu", "1c", 0.5, 0.5, 0], ["Co", "1d", 0.5, 0.5, 0.5], ["F", "2e", 0, 0.5, 0.5], ["F", "2f", 0, 0.5, 0], ["F", "2h", 0.5, 0.5, 0.2457]], "relaxed_in": "r²SCAN+U (U = 2.3 eV on Co)", "starting_structure": "a calculated one, made by putting other elements into a structure from the Materials Project or the Crystallography Open Database and relaxing it with the learned potential PET-OMat"}, "values": {"unscreened_plasma_energy_of_free_electrons_eV": 1.49, "least_unscreened_plasma_energy_over_polarisations_eV": 0.2, "polarisation_of_plasmon_and_onset": "across c", "lowest_plasmon_eV": 1.41, "interband_onset_eV": null, "width_of_clear_window_above_plasmon_eV": 7.61, "reflectance_percent": {"450 nm": 4, "550 nm": 7, "633 nm": 4, "650 nm": 4}, "permittivity_at_633_nm": {"ε1": 2.1, "ε2": 0.07}, "dip_in_reflectance": {"wavelength_nm": 700, "reflectance_percent": 3}, "interband_ε2": {"0.5 eV": 3.7, "0.75 eV": 1.3, "1 eV": 0.52, "1.25 eV": 0.11, "1.5 eV": 0.0, "2 eV": 0.04, "3 eV": 0.29, "5 eV": 0.19}, "colour_CIELAB": {"L*": 30, "a*": -15, "b*": 6, "C*": 16}, "sunlight_absorbed_by_an_opaque_piece_percent": 81, "daylight_through_a_10_nm_film_percent": 92, "width_of_hyperbolic_range_eV": 1.06, "absorption_of_a_small_sphere_in_water_um2_per_um3": {"400 to 700 nm": 4.3, "700 to 1350 nm": 8.0}, "mean_interband_ε2_from_800_to_2500_nm": 0.87}, "ground_state": {"method": "r²SCAN+U", "program": "dft", "energy_above_hull_meV_per_atom": 15, "magnetic_order": "ferrimagnetic"}, "notes_on_the_results": {"notes": ["The free electrons' plasma energy is 1.49 eV (1.8 across c and 0.2 along c). The plasmon is given for light polarised across c, where the crystal conducts best. With the transitions between bands, the lowest plasmon lies at 1.41 eV, where that polarisation's ε₁ rises through zero and ε₂, with the free electrons' part, is 0.14. By axis, the lowest plasmons are: 1.41 eV across c and none under 8 eV along c.", "Up to 8 eV, the mean ε₂ of the transitions between bands has local peaks of 4.0 at 0.4 eV, 1.4 at 2.4 eV and 0.49 at 5.9 eV. For light polarised across c, the ε₂ of the transitions between bands is already over 1 at 0.3 eV, the lowest energy that is looked at, so no onset is given. But it falls under 1 higher up. Counting only energies below 5 eV, it stays there longest from 0.90 eV, and that stretch ends at 9.01 eV. It stays under 1 from the plasmon up to 9.01 eV, which is a clear window of 7.61 eV.", "At 633 nm, by axis, ε is 1.2 + 0.08i across c and 3.9 + 0.05i along c. Depending on the polarisation, it reflects 0% across c and 11% along c, a contrast of 11 points.", "Between 0.5 and 5 eV, a small sphere of it in water absorbs with its most prominent peak at 0.90 eV, where its cross-section for each volume is 43 μm² per μm³ and ε is −3.2 + 1.4i for the polarisation that absorbs most. The sphere's plasmon needs ε₁ near −3.5 and a small ε₂.", "From 0.3 eV, the lowest energy that is looked at, to 1.36 eV the crystal is hyperbolic: ε₁ is negative for one polarisation and positive for another, and in both larger in size than ε₂. The loss matters least at 1.20 eV, where ε is −1.0 + 0.42i across c and 3.1 + 0.06i along c. Its upper end is set by the negative ε₁, and just beyond it ε is −0.15 + 0.16i across c.", "The remaining notes are on the crystal's structure and ground state.", "The crystal comes out as a metal with its U, which suits insulators: a U favours moments, and an order of charges or orbitals that would open a gap can be missed."]}, "run_times": {"this_property": ["r²SCAN+U single point with independent-particle optics (10 atoms, 648 k-points, 324-point k-mesh for the optics, 97 bands, k·p interpolation between the k-points, spin-polarised): 55 s on 16 vCPUs (AMD EPYC)."]}}